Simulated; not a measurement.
{"title": "On MnCl₂(10-14), one Mn atom takes 1 TMEDA", "sort": "ligand addition", "process": "A model of a step in thermal atomic layer etching. Materials and reagents are varied systematically, so this pair needn't be a known or workable etch.", "surface": "MnCl₂(10-14). The reacting atom is one of the top Mn atoms, chosen for its low coordination. It starts with 5 Cl as neighbours, of which no Cl is terminal.", "notation": "Each energy is that of its equation's right side less the left, so it's negative where energy is released. What isn't in square brackets is a gas. TMEDA is tetramethylethylenediamine.", "series": [{"series": "On chlorides, heavier halides and chlorinated surfaces, a metal atom takes 1 TMEDA", "what_changes": "the surface", "here": "MnCl₂(10-14)"}, {"series": "On the (10-14) face of a dichloride of the CdCl₂ type, a metal atom takes 1 TMEDA", "what_changes": "the compound", "here": "MnCl₂"}, {"series": "On MnCl₂(10-14), one Mn atom takes 1 of a neutral base", "what_changes": "the ligand", "here": "TMEDA"}], "method": {"slab": "The slab was cut from the crystal, at r²SCAN+rVV10's lattice, as a stoichiometric and nonpolar one whose ending the learned potential PET-MAD chose. Both its sides were relaxed in r²SCAN+rVV10 before its lowest atoms were held. Its ions start in high spin, all parallel. The searches for lower electronic states keep that order, and no Hubbard U is used. For this record DFT relaxed all but the 18 held atoms of the slab's 72 (Mn₂₄Cl₄₈), in a periodic cell of 13.15 by 13.15 Å at 66° (1.58 nm²) that is 27.5 Å high.", "dft": "Plane-wave PAW DFT in our DFT code, with a cutoff of 570 eV (around which the plane waves fade out), the Γ point alone, Gaussian smearing of 0.02 eV and a dipole correction. Each gas is one molecule in a box, at the same cutoff. Structures were converged on r²SCAN+rVV10's own forces, to 0.03 eV/Å unless a doubt says otherwise, by our optimiser, in which a learned potential only chooses the next point. Each energy is then a single point with a search for lower electronic states, magnetic ones included. The values in HSE06-D3(BJ), rev-vdW-DF2, RPBE and ωB97M-V are such single points on r²SCAN+rVV10's structures, and not those methods' own minima or saddles. RPBE has no dispersion term, so can put a state that dispersion binds, as it does a large adsorbed molecule, far too high.", "search": "Each changed surface was searched with the potential PET-MAD-S 1.6, learned from r²SCAN without spin, with D3(BJ) added, in 144 to 480 relaxations from random starts, short hot dynamics, ligands placed anew and hops of anions. That potential was shown Mg in place of Mn. The lowest forms were then annealed and ranked again by a second learned potential, for further starts. Only forms in which every ligand is whole and bonded to the reacting atom, and no other metal atom has moved by over 1.6 Å, were counted. Those counts include a deeper search, from new starts and with more moves of anions, for the surface without its Mn atom and 2 Cl. The vacancy was also searched without the limit on moves, which gained 0.1 eV at most. Molecules' shapes and spins were searched with the learned potential OrbMol-v2. DFT relaxed the lowest one or few of each, and its own lowest is given. A lower form may exist.", "crystal": "The bulk crystal is MnCl₂ in the space group R-3m, relaxed in r²SCAN+rVV10, with a 7×7×7 mesh of k-points. It starts as a ferromagnet, and its largest moment in μB ends at 4.6 in HSE06-D3(BJ), 4.6 in RPBE, 4.5 in rev-vdW-DF2, 4.6 in r²SCAN+rVV10 and 4.6 in ωB97M-V."}, "known_errors": ["This sort of step hasn't been checked against measurements on surfaces.", "A search with twice the effort and another seed led DFT to a form of one of the changed surfaces over 0.1 eV lower in 11 of 46 repeated cases (by up to 1.33 eV). Those repeats were made without any deeper search. On halides, slabs with 1.5 to 2.1 times the atoms changed 12 cases' energies by 0.076 eV on average (2.1% of their mean size), and by at most 0.22. VASP, on the same structures and where it found the same total moments, changed 26 cases' energies by 0.035 eV on average (1.3% of their mean size), and by at most 0.18. A finer k-mesh changed 24 cases' energies by 0.007 eV on average (0.2% of their mean size), and by at most 0.08.", "With two or more ligands on the atom, one search alone can miss a far lower form. ", "Molecules and crystals passed our check of the changes between like cases, against measured or tabulated enthalpies, which include the vibrations that these energies lack. r²SCAN+rVV10's mean errors, with their shares of the enthalpies' mean size, were 0.17 eV (5%) for 19 sublimations of halides, 0.10 eV (9%) for 13 gaseous dimers and adducts, 0.31 eV (33%) for 9 gas reactions that each exchange two to four F for Cl (half of it from InF₃ alone) and 0.33 eV (35%) for 4 reactions that form gaseous acetylacetonates. In the first two groups its values mostly lie above the enthalpies. On r²SCAN+rVV10's structures the four shares were 4, 8, 50 and 52% in HSE06-D3(BJ); 11, 10, 39 and 46% in rev-vdW-DF2; 43, 42, 41 and 53% in RPBE; 4, 5, 35 and 24% in ωB97M-V.", "Energies are electronic ones, extrapolated to no smearing, with no zero-point, thermal or entropy terms and no spin–orbit coupling. They hold for this slab and coverage, and the slab's size wasn't varied for this case.", "These are differences between minima. No barrier was calculated, nor any decomposition of the ligands, and each gas is the one written molecule, though some would condense or form larger ones."], "values": [{"quantity": "energy to take up the last ligand", "definition": "[the starting surface] + TMEDA → [the surface with 1 TMEDA on its Mn atom]", "eV": {"r²SCAN+rVV10": -1.63, "HSE06-D3(BJ)": -1.58, "rev-vdW-DF2": -1.43, "RPBE": -0.1, "ωB97M-V": -1.81}, "agreement": "The 4 methods with dispersion agree on the sign, and span 0.38 eV, or 23% of r²SCAN+rVV10's value. RPBE, without dispersion, has the same sign as r²SCAN+rVV10."}, {"quantity": "energy for the atom to leave with its ligands", "definition": "[the surface with 1 TMEDA on its Mn atom] → [the surface without its Mn atom and 2 Cl] + MnCl₂(TMEDA)", "eV": {"r²SCAN+rVV10": 2.36, "HSE06-D3(BJ)": 2.58, "rev-vdW-DF2": 1.88, "RPBE": -0.06, "ωB97M-V": 2.73}, "agreement": "The 4 methods with dispersion agree on the sign, and span 0.85 eV, or 36% of r²SCAN+rVV10's value. RPBE, without dispersion, has the opposite sign to r²SCAN+rVV10."}, {"quantity": "energy for the atom to leave as its plain halide", "definition": "[the starting surface] → [the surface without its Mn atom and 2 Cl] + MnCl₂", "eV": {"r²SCAN+rVV10": 2.81, "HSE06-D3(BJ)": 3.01, "rev-vdW-DF2": 2.31, "RPBE": 1.07, "ωB97M-V": 3.09}, "agreement": "The 4 methods with dispersion agree on the sign, and span 0.78 eV, or 28% of r²SCAN+rVV10's value. RPBE, without dispersion, has the same sign as r²SCAN+rVV10."}, {"quantity": "energy of the whole removal from this site", "definition": "[the starting surface] + TMEDA → [the surface without its Mn atom and 2 Cl] + MnCl₂(TMEDA)", "eV": {"r²SCAN+rVV10": 0.73, "HSE06-D3(BJ)": 0.99, "rev-vdW-DF2": 0.45, "RPBE": -0.16, "ωB97M-V": 0.92}, "agreement": "The 4 methods with dispersion agree on the sign, and span 0.54 eV, or 74% of r²SCAN+rVV10's value. RPBE, without dispersion, has the opposite sign to r²SCAN+rVV10."}, {"quantity": "energy of the whole removal from the bulk crystal", "definition": "[one Mn atom's share of the bulk crystal] + TMEDA → MnCl₂(TMEDA)", "eV": {"r²SCAN+rVV10": 0.21, "HSE06-D3(BJ)": 0.39, "rev-vdW-DF2": 0.04, "RPBE": -0.37, "ωB97M-V": 0.3}, "agreement": "The 4 methods with dispersion agree on the sign, and span 0.35 eV, or 167% of r²SCAN+rVV10's value. RPBE, without dispersion, has the opposite sign to r²SCAN+rVV10."}], "states": {"about": "All of these are r²SCAN+rVV10's, unless a key names another method. An atom's number is its place in the cell, and a bonded neighbour is any atom within about 1.3 times the sum of the covalent radii. Atoms' moments are Hirshfeld's. A slab's gap and edges are those of the whole thin slab at its k-points, surface states and underside included, so they aren't the material's own. Where a molecule has no bound empty level, its LUMO is a state of its box. The dipole is the whole cell's, and is positive where its positive end is on top. Numbers differ from state to state. Positions are those of the reacting atom, its ligands and their bonded neighbours, or of the atoms around a vacancy, with the vacuum along +z.", "each": [{"state": "the starting surface", "formula": "Mn₂₄Cl₄₈", "bonded_neighbours_Å": {"Mn10": "Cl62 2.41, Cl61 2.41, Cl28 2.46, Cl59 2.59, Cl60 2.59"}, "bonds_that_tie_it_to_the_surface_Å": {"Mn10": [2.41, 2.41, 2.46, 2.59, 2.59]}, "bader_charges_e": {"Mn10": 1.41}, "moments_muB": {"cell": 120.0, "Mn10": 4.63, "sizes on the other Mn": "4.61 to 4.63"}, "gap_eV": {"r²SCAN+rVV10": 2.5, "HSE06-D3(BJ)": 4.2}, "band_edges_from_the_vacuum_eV": {"r²SCAN+rVV10": {"highest_filled": -6.2, "lowest_empty": -3.71}, "HSE06-D3(BJ)": {"highest_filled": -7.09, "lowest_empty": -2.89}}, "dipole_e_Å": 0.0, "positions_Å": "Mn10 12.88 0.41 13.81; Cl28 13.06 0.14 11.37; Cl59 15.41 -0.12 13.95; Cl60 12.34 -2.12 13.95; Cl61 13.61 2.65 14.31; Cl62 10.54 0.65 14.31"}, {"state": "the surface with 1 TMEDA on its Mn atom", "formula": "Mn₂₄C₆H₁₆N₂Cl₄₈", "other_starts_relaxed_by_dft_lie_higher_by_eV": [0.0, 0.01], "bonded_neighbours_Å": {"Mn10": "N73 2.34, Cl61 2.45, Cl62 2.49, Cl59 2.61, Cl60 2.61, Cl28 2.63"}, "bonds_that_tie_it_to_the_surface_Å": {"Mn10": [2.45, 2.49, 2.61, 2.61, 2.63]}, "ligands'_bonds_to_metal_atoms_Å": ["TMEDA: N73–Mn10 2.34, N78–Mn22 2.35"], "rise_from_its_starting_place_Å": 0.39, "bader_charges_e": {"Mn10": 1.43, "N73": -1.05, "N78": -1.05, "sum over the ligands": 0.12}, "moments_muB": {"cell": 120.0, "Mn10": 4.61, "sizes on the other Mn": "4.60 to 4.63"}, "gap_eV": {"r²SCAN+rVV10": 2.51, "HSE06-D3(BJ)": 4.21}, "band_edges_from_the_vacuum_eV": {"r²SCAN+rVV10": {"highest_filled": -4.87, "lowest_empty": -2.36}, "HSE06-D3(BJ)": {"highest_filled": -5.76, "lowest_empty": -1.55}}, "dipole_e_Å": 1.16, "positions_Å": "Mn10 12.98 0.22 14.20; Mn22 15.99 2.34 14.21; Cl28 13.07 0.10 11.57; Cl59 15.55 -0.22 13.99; Cl60 12.23 -2.28 13.96; Cl61 13.57 2.60 14.21; Cl62 10.53 0.63 14.14; N73 13.25 -0.20 16.49; C74 13.90 -1.49 16.81; C75 11.88 -0.26 17.03; C76 13.92 0.94 17.18; C77 15.45 0.98 17.12; N78 16.06 2.21 16.55; C79 15.46 3.42 17.15; C80 17.48 2.18 16.95; H81 13.27 -2.30 16.47; H82 14.86 -1.58 16.30; H83 14.05 -1.58 17.89; H84 11.37 0.69 16.85; H85 11.90 -0.47 18.10; H86 11.32 -1.05 16.52; H87 13.62 0.88 18.24; H88 13.48 1.84 16.77; H89 15.83 0.87 18.15; H90 15.84 0.14 16.55; H91 16.07 4.28 16.87; H92 14.46 3.59 16.76; H93 15.43 3.33 18.24; H94 17.99 3.04 16.53; H95 17.57 2.20 18.04; H96 17.95 1.27 16.57"}, {"state": "TMEDA", "formula": "C₆H₁₆N₂", "bader_charges_e": {"N6": -1.03}}, {"state": "the surface without its Mn atom and 2 Cl", "formula": "Mn₂₃Cl₄₆", "bonded_neighbours_Å": {"Cl27": "Mn22 2.41, Mn23 2.41", "Cl58": "Mn21 2.30, Mn22 2.53", "Cl59": "Mn14 2.30, Mn23 2.53", "Mn22": "Cl27 2.41, Cl58 2.53, Cl52 2.53, Cl57 2.61, Cl48 2.61, Cl46 2.66", "Mn23": "Cl27 2.41, Cl59 2.53, Cl52 2.53, Cl44 2.61, Cl55 2.61, Cl50 2.66", "Mn21": "Cl58 2.30, Cl63 2.35, Cl57 2.43, Cl56 2.44", "Mn14": "Cl59 2.30, Cl60 2.35, Cl44 2.43, Cl45 2.44"}, "moments_muB": {"cell": 115.0, "sizes on the other Mn": "4.60 to 4.63"}, "gap_eV": {"r²SCAN+rVV10": 2.47, "HSE06-D3(BJ)": 4.17}, "dipole_e_Å": 0.17, "positions_Å": "Mn14 9.83 -2.12 13.86; Mn21 16.43 2.19 13.86; Mn22 15.44 -0.28 11.58; Mn23 12.49 -2.21 11.58; Cl27 13.07 0.13 11.41; Cl58 15.49 0.10 14.08; Cl59 12.12 -2.10 14.08"}, {"state": "MnCl₂(TMEDA)", "formula": "MnC₆H₁₆N₂Cl₂", "bonded_neighbours_Å": {"Mn1": "Cl3 2.26, Cl2 2.26, N9 2.26, N4 2.26"}, "bader_charges_e": {"Mn1": 1.34, "Cl2": -0.74, "Cl3": -0.74, "N4": -1.08, "N9": -1.08}, "moments_muB": {"molecule": 5.0, "Mn1": 4.55, "Cl2": 0.13, "Cl3": 0.13}, "homo_lumo_gap_eV": {"r²SCAN+rVV10": 3.53, "HSE06-D3(BJ)": 5.18}, "positions_Å": "Mn1 7.69 8.37 10.19; Cl2 7.71 6.24 10.95; Cl3 6.63 10.34 10.48; N4 7.90 8.14 7.95; C5 7.27 9.26 7.24; C6 7.32 6.87 7.48; C7 9.36 8.13 7.74; C8 10.05 9.19 8.59; N9 9.87 8.94 10.03; C10 10.75 7.86 10.50; C11 10.17 10.17 10.79; H12 6.20 9.25 7.44; H13 7.65 10.21 7.59; H14 7.43 9.17 6.16; H15 7.74 6.04 8.05; H16 7.52 6.73 6.40; H17 6.24 6.89 7.64; H18 9.60 8.30 6.68; H19 9.73 7.14 8.01; H20 11.12 9.22 8.33; H21 9.64 10.18 8.37; H22 10.56 7.68 11.55; H23 10.53 6.93 9.97; H24 11.80 8.13 10.35; H25 10.03 9.97 11.85; H26 11.21 10.49 10.62; H27 9.48 10.96 10.49"}, {"state": "MnCl₂", "formula": "MnCl₂", "bonded_neighbours_Å": {"Mn1": "Cl2 2.16, Cl3 2.16"}, "bader_charges_e": {"Mn1": 1.31, "Cl3": -0.66}, "moments_muB": {"molecule": 5.0, "Mn1": 4.75, "Cl2": 0.13, "Cl3": 0.13}}]}, "run_times": ["r²SCAN+rVV10 relaxation in our DFT code, with the learned potential PET-MAD choosing the steps, 6 runs (69 to 96 atoms): 179 to 721 s each on 16 vCPUs (AMD EPYC, Intel Xeon).", "r²SCAN+rVV10 single point in our DFT code, with a search for lower electronic states, 6 runs (69 to 96 atoms): 123 to 659 s each on 16 vCPUs (AMD EPYC, Intel Xeon).", "search for low forms with the learned potential PET-MAD and D3(BJ), 5 runs (69 to 96 atoms): 584 to 1,474 s each on 16 vCPUs (AMD EPYC, Intel Xeon).", "search for low forms with the learned potential PET-MAD and D3(BJ) (72 atoms): 858 s on 32 vCPUs (AMD EPYC).", "rev-vdW-DF2 single point in our DFT code, with a search for lower electronic states, 4 runs (69 to 96 atoms): 45 to 226 s each on 16 vCPUs (AMD EPYC, Intel Xeon).", "RPBE single point in our DFT code, with a search for lower electronic states, 4 runs (69 to 96 atoms): 33 to 62 s each on 16 vCPUs (AMD EPYC).", "HSE06-D3(BJ) single point in our DFT code, with a search for lower electronic states, 3 runs (69 to 72 atoms): 20 to 24 s each on one H200.", "ωB97M-V single point in our DFT code, with a search for lower electronic states, 2 runs (69 to 72 atoms): 53 to 66 s each on one H200.", "anneals by molecular dynamics, and relaxations with a learned potential, and not DFT, 3 runs (69 to 96 atoms): 72 to 120 s each on one shared H100.", "HSE06-D3(BJ) single point in our DFT code, with a search for lower electronic states (96 atoms): 746 s on 16 vCPUs (AMD EPYC).", "ωB97M-V single point in our DFT code, with a search for lower electronic states (96 atoms): 2,902 s on 16 vCPUs (Intel Xeon).", "search for a molecule's low forms with the learned potential OrbMol-v2, 3 runs (3 to 27 atoms): 31 to 189 s each on 8 vCPUs (AMD EPYC).", "r²SCAN+rVV10 relaxation of a molecule in our DFT code, with the learned potential OrbMol-v2 choosing the steps, 3 runs (3 to 27 atoms): 31 to 335 s each on 16 vCPUs (AMD EPYC, Intel Xeon).", "r²SCAN+rVV10 single point of a molecule in our DFT code, with a search for lower electronic states, 2 runs (3 to 24 atoms): 61 to 62 s each on 8 vCPUs (AMD EPYC).", "rev-vdW-DF2 single point of a molecule in our DFT code, with a search for lower electronic states, 2 runs (3 to 24 atoms): 32 to 35 s each on 8 vCPUs (AMD EPYC).", "RPBE single point of a molecule in our DFT code, with a search for lower electronic states, 2 runs (3 to 24 atoms): 18 to 20 s each on 8 vCPUs (AMD EPYC).", "HSE06-D3(BJ) single point of a molecule in our DFT code, with a search for lower electronic states, 2 runs (3 to 24 atoms): 14 to 15 s each on one H200.", "ωB97M-V single point of a molecule in our DFT code, with a search for lower electronic states, 2 runs (3 to 24 atoms): 23 to 26 s each on one H200.", "ωB97M-V single point in our DFT code, with a search for lower electronic states (69 atoms): 72 s on one H100.", "r²SCAN+rVV10 single point of a molecule in our DFT code, with a search for lower electronic states (27 atoms): 135 s on 16 vCPUs (Intel Xeon).", "rev-vdW-DF2 single point of a molecule in our DFT code, with a search for lower electronic states (27 atoms): 89 s on 16 vCPUs (AMD EPYC 9755).", "RPBE single point of a molecule in our DFT code, with a search for lower electronic states (27 atoms): 21 s on 16 vCPUs (AMD EPYC).", "HSE06-D3(BJ) single point of a molecule in our DFT code, with a search for lower electronic states (27 atoms): 480 s on 16 vCPUs (Intel Xeon).", "ωB97M-V single point of a molecule in our DFT code, with a search for lower electronic states (27 atoms): 414 s on 16 vCPUs (Intel Xeon).", "r²SCAN+rVV10 single point of the bulk crystal in our DFT code, with a search for lower electronic states (3 atoms): 7 s on 16 vCPUs (AMD EPYC).", "rev-vdW-DF2 single point of the bulk crystal in our DFT code, with a search for lower electronic states (3 atoms): 6 s on 16 vCPUs (AMD EPYC).", "RPBE single point of the bulk crystal in our DFT code, with a search for lower electronic states (3 atoms): 6 s on 16 vCPUs (AMD EPYC).", "HSE06-D3(BJ) single point of the bulk crystal in our DFT code, with a search for lower electronic states (3 atoms): 14 s on one H100.", "ωB97M-V single point of the bulk crystal in our DFT code, with a search for lower electronic states (3 atoms): 23 s on one H200."]}